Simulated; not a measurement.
{"formula": "Co3Si", "space_group": "Cmcm", "property": "relaxed structure and formation energy", "method": {"name": "r²SCAN", "program": "dft", "known_error": "On magnetic metals in our tests, it missed measured formation enthalpies by 0.08 eV per atom and volumes by 2% on average. Its competing phases and elements may have used any of our builds. Put on one zero, their energies agreed within 0.13 meV per atom in nine of ten, but about one magnetic run in fifty ended in another state."}, "notes": ["A learned potential took the relaxation's first steps, and DFT finished it. No distortion of lower symmetry was looked for, except any that an order of spins or orbitals brings, so the crystal may be unstable against one.", "The hull is built from a list of measured and predicted phases of these elements, in the same method. Most of those were relaxed by a learned potential and then loosely by DFT, which in a few left the potential's cell as it was.", "In our tests the cohesive energies of 22 transition metals missed by 0.4 eV per atom on average, and a compound carries its elements' errors in proportion.", "The states at the Fermi level are averaged over about 0.1 eV.", "A label such as Co1 counts that element's sites, in the structure's order.", "The formation energy is relative to ferromagnetic fcc Co (lower in r²SCAN than its usual form) and diamond Si.", "r²SCAN puts the magnetic metals Cr, Fe and Co too low in energy beside many of their compounds, so one that has been made can seem unstable, most of all where that element is among its competing phases. In our tests, the formation energies of CoSb, Co₂P, Zr₂Co, HfCo₂, FeGe, FeSi and Cr₃Si lay about 0.1 to 0.2 eV per atom above measured ones, but those of Pt's alloys with Cr or Fe (CrPt₃, FePt, FePt₃ and Fe₃Pt) lay about as far below.", "r²SCAN can give a metal moments that are too large, or that the real one lacks, and can choose the wrong order."], "values": {"formation_energy_eV_per_atom": -0.229, "energy_above_hull_meV_per_atom": 11, "cohesive_energy_eV_per_atom": 4.94, "band_gap_eV": 0.0, "states_at_fermi_level_per_eV_per_atom": 0.47, "unenhanced_sommerfeld_coefficient_mJ_per_K2_per_mol_of_atoms": 1.11, "density_g_per_cm3": 8.11, "volume_Å3_per_atom": 10.49, "magnetic_order": "ferromagnetic", "kind_of_order_is_decided_in_this_method": true, "net_moment_μB_per_formula_unit": 3.41, "dimensions_of_bonding": 3, "is_polar": false, "nearest_neighbours_Å": {"Co–Si": 2.3, "Co–Co": 2.37}, "neighbours": {"Co1": "10 Co at 2.37 to 2.54 Å and 2 Si at 2.54 Å [cuboctahedron]", "Co2": "4 Si (2 at 2.30, 1 at 2.38 and 1 at 2.47 Å) and 9 Co at 2.39 to 2.71 Å", "Si": "10 Co at 2.30 to 2.54 Å"}, "shortest_distances_of_other_pairs_Å": {"Si–Si": 3.0}, "lowest_mixture_of_other_formulas": [{"formula": "CoSi", "space_group": "P2_13", "share_of_atoms": 0.5, "formation_energy_eV_per_atom": -0.479, "structure_is_from": "the Materials Project"}, {"formula": "Co", "share_of_atoms": 0.5}], "energy_above_that_mixture_meV_per_atom": 10}, "measured": ["Measured on Co3Si (phase not stated): band gap 0 eV (metallic, no gap)."], "structure": {"cell": {"a": 6.191, "b": 7.361, "c": 3.684}, "sites": [["Co", "4c", 0, 0.1014, 0.25], ["Co", "8g", 0.2186, 0.38, 0.25], ["Si", "4c", 0, 0.6605, 0.25]], "relaxed_in": "r²SCAN", "before_relaxation": {"source": "a calculated one from the Open Quantum Materials Database", "space_group": "Cmcm", "cell": {"a": 6.238, "b": 7.396, "c": 3.676}, "sites": [["Co", "4c", 0, 0.1012, 0.25], ["Co", "8g", 0.2188, 0.3811, 0.25], ["Si", "4c", 0, 0.6659, 0.25]]}}, "notes_on_the_results": {"notes": ["The crystal lies 11 meV per atom above another structure of this formula, one built by analogy with a form of Fe₃Si, in space group Fm-3m. That structure has a formation energy of −0.240 eV per atom and 10.7 Å³ per atom, and is listed with 4 atoms in its primitive cell. On its own mesh of k-points, that structure's gap is zero in r²SCAN."]}, "run_times": {"relaxation_and_ground_state": ["The learned potential PET-OMat, first guess at the structure, which DFT may not use (8 atoms): 10 s on 4 vCPUs (AMD EPYC).", "r²SCAN single point, 11 runs: from 12 s (8 atoms, 360 k-points, light settings) to 83 s (16 atoms, 180 k-points, spin-polarised, light settings) on 4 vCPUs (Intel Xeon), summing to 6.9 min.", "r²SCAN single point, 7 runs (spin-polarised): from 10 s (16 atoms, 192 k-points, light settings) to 40 s (16 atoms, 512 k-points) on 16 vCPUs (Intel Xeon), summing to 2.7 min.", "r²SCAN relaxation, 3 runs (spin-polarised): from 20 s (8 atoms, 432 k-points, 7 steps) to 47 s (16 atoms, 6×6×6 k-mesh, 8 steps) on 16 vCPUs (Intel Xeon), summing to 96 s.", "r²SCAN single point (8 atoms, 360 k-points, spin-polarised, light settings): 8.1 min on 4 vCPUs (Intel Xeon).", "r²SCAN single point with band energies (8 atoms, 1,000 k-points, bands at 418 k-points, spin-polarised): 21 s on 16 vCPUs (Intel Xeon).", "Together these used 2.3 vCPU-hours."]}}